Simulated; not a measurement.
{"fragment": "cyclo[CH(SiI3)CHCHCHCH]", "formula": "SiC5H5I3", "face": "NiSi(111)", "about": "Part of a network of reactions for the thermal atomic layer deposition of NiSi on itself. The slab was cut from the crystal at rev-vdW-DF2's lattice (a = 5.156, b = 3.364, c = 5.600 Å), and is 8.2 Å thick, with its lowest 57% of atoms held and Ni and Si outermost. In rev-vdW-DF2 it had the lowest surface energy, by only 1 to 3%, of 39 endings of 9 low-index faces that aren't polar, each in its smallest cell, at chemical potentials midway between those of the film's equilibria with its two neighbouring solids. In rev-vdW-DF2's tests of this slab with Cl, CO and an adatom, a finer k-mesh than the energies' moved an energy of adsorption by up to 0.01 eV (0.8%), a wider cell (where the site was the same) by 0.009 eV (0.7%), and more held layers by 0.03 eV (2.3%), where the percentages are of those energies' mean size.", "method": "Plane-wave PAW DFT. rev-vdW-DF2 made the structures and vibrations, from starts that learned potentials proposed, and r²SCAN+rVV10, optB88-vdW and RPBE are single points on those structures. optB88-vdW is close kin to rev-vdW-DF2, so their agreement shows little, and RPBE has no dispersion, so it binds large fragments too weakly. A star marks what is adsorbed. Each fragment is alone in its cell on a clean face, where a film that grows is crowded and rough. Energies are electronic, with no zero-point energy unless they say so. The slab is Ni42Si48, with its lowest 51 atoms held, in a cell of 1.16 nm² by 27.5 Å, with a dipole correction. Its k-mesh is 2×2 shifted for structures and 3×3 shifted for energies, which are extrapolated from a Gaussian smearing of 0.2 eV. Each energy had a search for lower electronic states. rev-vdW-DF2's also tested for a magnet, and the other methods have spin only where it found one. Free molecules and solids were relaxed in rev-vdW-DF2 too, in cells and meshes of their own, and each method has one cutoff for them and the slab. Atoms count as bonded within 1.22 times the sum of their covalent radii plus 0.1 Å, and hollows of different stacking aren't told apart. Wavenumbers are with the slab held still, so by the reduced mass the stretch of a bond to one of its atoms is too low, by up to about half where that atom is much the lighter.", "search": "The learned potential PET-MAD relaxed 112 starts, which were made by bringing the free molecule down onto the face, so a form that lies behind a barrier isn't among them. It then tried 96 changes to the lowest. Another learned potential relaxed 144 more starts. DFT relaxed 5 of the proposed structures.", "known_errors": ["Against 9 binding energies of H, O and small molecules on Ru, Rh and Ir, derived from measurements, the mean absolute error was 0.33 eV (29% of the mean size) in rev-vdW-DF2, 0.49 (43%) in r²SCAN+rVV10, 0.33 (29%) in optB88-vdW and 0.29 (25%) in RPBE. In rev-vdW-DF2, all of them were too strong. RPBE's error is mostly that of NH₃ and two alkanes, which it binds too weakly or not at all. In rev-vdW-DF2, 7 differences between them of over 0.2 eV (0.61 on average) were 25% off, and 100% had the right sign. So rev-vdW-DF2 missed our pass mark (0.2 eV and 25%, with differences under 50% off and 85% right in sign). Trends between faces are barely tested. No measured case had a halogen, a precursor or a large ligand, or was on Mo or a compound.", "A random 75 early fragments were searched again, about three times as hard and from another seed. In rev-vdW-DF2 that found a state over 0.1 eV lower (3% of a mean formation energy) in 6 of them, by at most 0.8 eV. The larger ones among them had had about 50 to 65 starts on PET-MAD, where later ones have 112."], "adsorption_energy_eV": {"reaction": "cyclo[CH(SiI3)CHCHCHCH](g) → cyclo[CH(SiI3)CHCHCHCH]*", "rev-vdW-DF2": -2.12, "r²SCAN+rVV10": -2.41, "optB88-vdW": -2.13, "RPBE": -0.52, "range": "1.89 eV, 105% of their mean size (0.29 eV without RPBE)", "signs": "agree"}, "formation_energy_eV": {"reaction": "3 HI(g) + SiH4(g) + 5 CH4(g) → cyclo[CH(SiI3)CHCHCHCH]* + 11 H2(g)", "rev-vdW-DF2": 1.69, "r²SCAN+rVV10": 2.08, "optB88-vdW": 1.58, "RPBE": 4.35, "range": "2.77 eV, 114% of their mean size (0.50 eV without RPBE)", "signs": "agree"}, "desorption": {"about": "Whole, by detailed balance with an ideal gas, assuming that every collision sticks with no barrier, on 15 sites a nm². It may react sooner. The adsorbate's atoms vibrate harmonically on a rigid slab, with imaginary modes and those under 50 cm⁻¹ raised to that, which understates the entropy of what is loosely bound.", "°C": [200, 300, 400], "rev-vdW-DF2_zero_point_change_on_adsorbing_eV": 0.02, "free_energy_of_adsorption_at_10_Pa_eV": {"rev-vdW-DF2": [-0.5, -0.16, 0.17], "r²SCAN+rVV10": [-0.79, -0.45, -0.12], "optB88-vdW": [-0.51, -0.17, 0.16]}, "log10_rate_constant_per_s": {"rev-vdW-DF2": [-1.7, 2.1, 4.8], "r²SCAN+rVV10": [-4.8, -0.5, 2.6], "optB88-vdW": [-1.8, 2.0, 4.7], "range": [3.1, 2.6, 2.2]}, "unbound_at_this_structure_or_too_weakly_bound_for_a_rate_in": ["RPBE"]}, "in_rev-vdW-DF2": {"bonded": "C to 1 Si (×2); C to 1 Ni (×2)", "bonds_to_the_slab_Å": {"C7–Si(s)": [1.93], "C9–Ni(s)": [2.21], "C11–Ni(s)": [2.22], "C13–Si(s)": [1.95]}, "own_bonds_Å": {"I1–Si2": 2.46, "Si2–I3": 2.47, "Si2–I4": 2.46, "Si2–C5": 1.89, "C5–C7": 1.55, "C7–C9": 1.52, "C9–C11": 1.39, "C5–C13": 1.54, "C11–C13": 1.51}, "bader_charge_e": -1.23, "bader_charges_e": {"I1": -0.46, "Si2": 1.96, "I3": -0.46, "I4": -0.46, "C5": -0.64, "C7": -0.59, "C9": -0.11, "C11": -0.11, "C13": -0.56}, "work_function_eV": {"clean": 4.92, "with_it": 4.61}, "d_band_centre_of_the_bonded_atoms_when_clean_eV": -2.02, "largest_move_of_a_slab_atom_Å": 0.35, "wavenumbers_cm-1": "11 12 16 43 44 46 77 82 128 171 182 249 263 322 387 392 425 571 642 717 742 750 771 863 896 896 927 976 1004 1061 1071 1118 1130 1187 1228 1281 1434 2716 2966 2970 3099 3116", "poses_and_their_eV_above_it_on_the_structures_mesh": [["C to 1 Si (×2); C to 1 Ni (×2)", 0.0], ["C to 1 Si (×3); C to 1 Ni", 0.03]], "structure_Å": "I1 0.00 0.00 3.94; Si2 2.19 1.13 3.86; I3 1.89 3.57 4.07; I4 3.68 0.28 5.62; C5 2.90 0.83 2.13; H6 2.10 1.32 1.53; C7 4.27 1.49 1.89; H8 4.51 2.32 2.58; C9 5.24 0.33 1.96; H10 6.28 0.44 2.27; C11 4.56 -0.88 1.90; H12 4.99 -1.85 2.16; C13 3.07 -0.66 1.77; H14 2.44 -1.36 2.34; Si(s) 4.55 1.96 0.04; Ni(s) 5.32 -0.39 -0.12; Si(s) 3.02 -1.02 -0.15"}, "run_times": ["a search for a fragment's poses with the learned potential PET-MAD (104 atoms): 746 s on 16 vCPUs (AMD EPYC).", "relaxations with a learned potential, and not DFT (104 atoms): 35 s on one shared H100.", "rev-vdW-DF2 relaxation of a slab, 6 runs (90 to 104 atoms): 40 to 189 s each on 16 vCPUs (AMD EPYC).", "rev-vdW-DF2 single point on a slab, with a search for lower electronic states, 4 runs (90 to 104 atoms): 25 to 400 s each on 16 vCPUs (AMD EPYC).", "r²SCAN+rVV10 single point on a slab, with a search for lower electronic states, 2 runs (90 to 104 atoms): 171 to 246 s each on 16 vCPUs (AMD EPYC).", "optB88-vdW single point on a slab, with a search for lower electronic states, 2 runs (90 to 104 atoms): 38 to 64 s each on 16 vCPUs (AMD EPYC).", "RPBE single point on a slab, with a search for lower electronic states, 2 runs (90 to 104 atoms): 40 to 60 s each on 16 vCPUs (AMD EPYC).", "rev-vdW-DF2 force constants of an adsorbate by finite differences in the DFT code, 3 runs (104 atoms): 410 to 1,889 s each on 16 vCPUs (AMD EPYC, Intel Xeon)."]}